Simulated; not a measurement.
{"formula": "Ti", "space_group": "Ibam", "property": "plasma frequency and Fermi velocity", "method": {"name": "r²SCAN", "program": "The DFT code and BoltzTraP2 26.3.1", "known_error": "In our tests on 28 metals, its plasma frequencies missed the measured ones by 13% in the median and were mostly too high, most of all in the magnets Fe and FeSn, at 1.7 and 2.6 times the measured."}, "notes": ["BoltzTraP2 interpolated the bands from 863 irreducible k-points. The sums over the Fermi surface are at 300 K, without spin–orbit coupling. The plasma frequency is Drude's, unscreened. All electrons are taken to have one mean free path λ, which isn't calculated. Correlations that make electrons heavier are left out."], "caution": "The crystal's structure or ground state is in some doubt; see the notes after the results.", "structure": {"cell": {"a": 4.993, "b": 7.47, "c": 5.565}, "sites": [["Ti", "4a", 0, 0, 0.25], ["Ti", "8j", 0.0869, 0.323, 0]], "relaxed_in": "r²SCAN", "starting_structure": "a calculated one from the Open Quantum Materials Database"}, "values": {"plasma_frequency_eV": 2.11, "rms_fermi_velocity_1e5_m_per_s": 1.69, "resistivity_times_mean_free_path_1e-16_ohm_m2": 20.2, "lowest_plasma_frequency_eV": 1.58, "highest_plasma_frequency_eV": 2.43, "resistivity_times_mean_free_path_along_best_axis_1e-16_ohm_m2": 16.5, "resistivity_times_mean_free_path_along_worst_axis_1e-16_ohm_m2": 33.7}, "measured": ["Measured on Ti (P63/mmc): plasma energy 2.52 eV (Drude fit by eye to infrared optical constants)."], "ground_state": {"method": "r²SCAN", "program": "dft", "energy_above_hull_meV_per_atom": 12, "magnetic_order": "none"}, "notes_on_the_results": {"notes": ["The plasma frequency is 2.43 eV along b, 2.23 along c and 1.58 along a, with a root mean square of 2.11. On their own k-mesh, these sums have 1.04 states per eV and atom at the Fermi level.", "The resistivity times λ is 16.5 × 10⁻¹⁶ Ω m² along b, 17.2 along c and 33.7 along a, with a harmonic mean of 20.2.", "The remaining notes are on the crystal's structure and ground state.", "The crystal lies 12 meV per atom above another structure of this formula, one from the Materials Project in space group P6/mmm."]}, "run_times": {"this_property": ["r²SCAN single point with band energies (6 atoms, 8×8×8 k-mesh, bands at 140 k-points): 21 s on 4 vCPUs (Intel Xeon).", "r²SCAN single point with band energies, 4 runs (6 atoms, 8×8×8 k-mesh): from 7 s (bands at 320 k-points) to 32 s (bands at 863 k-points) on 16 vCPUs (Intel Xeon), summing to 61 s.", "BoltzTraP2, band interpolation and Boltzmann transport, 3 runs (6 atoms, 6 bands): from 4 s (140 irreducible k-points) to 7 s (863 irreducible k-points) on 4 vCPUs (AMD EPYC), summing to 16 s.", "Together these used 19 vCPU-minutes."]}}